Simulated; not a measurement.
{"fragment": "CH2OH", "formula": "CH3O", "covered_by": "(Cp)*, 4 in the cell, or 2.3 a nm²", "abbreviations": {"Cp": "cyclopentadienyl, C5H5"}, "face": "Mo(110)", "about": "Part of a network of reactions for the thermal atomic layer deposition of Mo on itself. The slab was cut from the crystal at rev-vdW-DF2's lattice (a = 3.149 Å), and is 6.7 Å thick, with its lowest 50% of atoms held. In rev-vdW-DF2's tests of this slab with Cl, CO and an adatom, a finer k-mesh than the energies' moved an energy of adsorption by up to 0.03 eV (1.5%), a wider cell (where the site was the same) by 0.02 eV (0.8%), and more held layers by 0.02 eV (0.9%), where the percentages are of those energies' mean size. ", "method": "Plane-wave PAW DFT in our DFT code. rev-vdW-DF2 made the structures and vibrations, from starts that learned potentials proposed, and r²SCAN+rVV10, optB88-vdW and RPBE are single points on those structures. optB88-vdW is close kin to rev-vdW-DF2, so their agreement shows little. RPBE has no dispersion, so it binds large fragments too weakly, to the slab and to each other. A star marks what is adsorbed. Energies are electronic, with no zero-point energy unless they say so. PET-MAD ran with D3 dispersion. The slab is Mo100, with its lowest 50 atoms held, in a cell of 1.75 nm² by 22.5 Å, with a dipole correction. Its k-mesh is 2×2 shifted for structures and 3×3 for energies, which are extrapolated from a Gaussian smearing of 0.2 eV. Each energy had a search for lower electronic states. rev-vdW-DF2's also tested for a magnet, and the other methods have spin only where it found one. In a bond or a structure the slab's atoms are marked (s) and the layer's (l), and z is from the slab's highest atom under the layer alone. Atoms count as bonded within 1.22 times the sum of their covalent radii plus 0.1 Å, and hollows of different stacking aren't told apart. Wavenumbers are with the slab held still, so by the reduced mass the stretch of a bond to one of its atoms is too low, by up to about half where that atom is much the lighter. The layer is held still too, so the stretch of a heavy atom's bond to one of its light atoms can be several times too low. The layer's copies are spectators, and whatever the equation names is added to them. Every structure has that same count, which stay whole on the slab but are arranged anew, and its energy is taken against the layer alone, as its own search arranged it, which needn't be the lowest way. What is added can squeeze the spectators into the rest of a small cell, which can cost more than on a wide face at this coverage. Only a metal atom that is added, bare or in a complex, may bond to spectators, and not if one of its ligands is their like. Any other bond to one counts as another species, and so as another step. Whether such a layer would form, or last at a process's temperature, isn't tested here.", "the_layer_alone_in_rev-vdW-DF2": {"copies_by_their_bonds": {"C to 1 Mo; C to 2 Mo (×4)": 4}}, "known_errors": ["Against 9 binding energies of H, O and small molecules on Ru, Rh and Ir, derived from measurements, the mean absolute error was 0.33 eV (29% of the mean size) in rev-vdW-DF2, 0.49 (43%) in r²SCAN+rVV10, 0.33 (29%) in optB88-vdW and 0.29 (25%) in RPBE. In rev-vdW-DF2, all of them were too strong. RPBE's error is mostly that of NH₃ and two alkanes, which it binds too weakly or not at all. In rev-vdW-DF2, 7 differences between them of over 0.2 eV (0.61 on average) were 25% off, and 100% had the right sign. So rev-vdW-DF2 missed our pass mark (0.2 eV and 25%, with differences under 50% off and 85% right in sign). Trends between faces are barely tested. No measured case had a halogen, a precursor or a large ligand, or was on Mo or a compound.", "That check is of clean faces. Among spectators only two values were checked, water's binding among O on Ru and CO's barrier to burning among O on Rh (with 0.44 of a layer, against the measured 0.5), and the mean absolute error was 0.18 eV (20% of the mean size) in rev-vdW-DF2, 0.33 (37%) in r²SCAN+rVV10, 0.18 (21%) in optB88-vdW and 0.27 (30%) in RPBE. These are too few for a pass.", "A lower arrangement may exist. A fragment that is no step's reactant has seldom had such a start.", "Of 161 random states and tops on covered faces, a search twice as long from another seed found one lower by over 0.1 eV for 29 (18%), by 1.12 eV at most, and only a higher one for 25. It found one for 1 of the 2 that had none.", "In 14 random cases with no spin in the narrower cells, VASP's r²SCAN+rVV10 gave the saddles' heights over their two ends within 0.008 eV of this program's on average (1.0% of their mean size), and 0.04 eV at worst."], "search": "The learned potential PET-MAD relaxed 73 starts, and then 32 changes to the lowest. Some were set aside, as it bonded to a spectator (9 starts); a spectator broke up (3 starts). Another learned potential relaxed the lowest again. DFT relaxed 4 of the proposed structures.", "reaction": "CH4(g) + H2O(g) → CH2OH* + 1.5 H2(g)", "its_energy_eV": {"covered": {"rev-vdW-DF2": 0.63, "r²SCAN+rVV10": 0.63, "optB88-vdW": 0.6, "RPBE": 1.79, "range": "1.19 eV, 130% of their mean size (0.03 eV without RPBE)", "signs": "agree"}, "clean": {"rev-vdW-DF2": 0.48, "r²SCAN+rVV10": 0.46, "optB88-vdW": 0.48, "RPBE": 1.33}}, "rise_from_the_clean_face_eV": {"rev-vdW-DF2": 0.15, "r²SCAN+rVV10": 0.16, "optB88-vdW": 0.12, "RPBE": 0.46, "range": "0.34 eV, 153% of their mean size (0.04 eV without RPBE)", "signs": "agree"}, "in_rev-vdW-DF2": {"bonded": "C to 2 Mo; H to 1 Mo; O to 1 Mo", "bonded_on_the_clean_face": "C to 2 Mo; O to 1 Mo", "bonds_to_the_slab_Å": {"C1–Mo(s)": [2.24, 2.44], "H2–Mo(s)": [2.15], "O4–Mo(s)": [2.3]}, "own_bonds_Å": {"C1–H2": 1.14, "C1–H3": 1.11, "C1–O4": 1.5, "O4–H5": 0.98}, "bader_charge_e": -0.58, "bader_charges_e": {"C1": -0.05, "H2": -0.04, "H3": 0.02, "O4": -1.05, "H5": 0.54}, "work_function_eV": {"the_layer_alone": 3.47, "with_it": 3.45}, "wavenumbers_cm-1": "162 171 264 291 380 415 450 744 1061 1143 1203 1344 2560 2886 3552", "to_the_nearest_spectators_Å": ["H5–H(l) 1.90", "O4–H(l) 2.49", "H3–H(l) 2.73"], "structure_Å": "C1 0.00 0.00 1.77; H2 -1.07 -0.29 2.01; H3 0.59 -0.56 2.52; O4 0.12 1.46 2.11; H5 -0.69 1.73 2.57; Mo(s) -1.53 -0.40 -0.09; Mo(s) 1.15 -0.47 -0.09; Mo(s) 0.23 2.16 -0.08; H(l) -1.89 3.21 2.46; H(l) 2.54 1.28 2.67; H(l) 2.70 -2.29 2.48"}, "notes": ["Some of the clean face's values are from a cell of another width."], "run_times": ["a search for a fragment's layers with the learned potential PET-MAD (190 atoms): 2,971 s on 16 vCPUs (AMD EPYC).", "anneals by molecular dynamics, and relaxations with a learned potential, and not DFT (140 atoms): 164 s on one shared H100.", "relaxations with a learned potential, and not DFT, 2 runs (140 to 145 atoms): 1 to 2 s each on one shared H100.", "rev-vdW-DF2 relaxation of a slab in our DFT code, 8 runs (140 to 145 atoms): 162 to 558 s each on 16 vCPUs (AMD EPYC, Intel Xeon).", "rev-vdW-DF2 single point on a slab in our DFT code, with a search for lower electronic states, 5 runs (140 to 145 atoms): 57 to 636 s each on 16 vCPUs (AMD EPYC).", "a search for a fragment's poses with the learned potential PET-MAD (105 atoms): 351 s on 16 vCPUs (AMD EPYC).", "a search for a fragment's poses among spectators with the learned potential PET-MAD (145 atoms): 914 s on 16 vCPUs (Intel Xeon).", "r²SCAN+rVV10 single point on a slab in our DFT code, with a search for lower electronic states, 2 runs (140 to 145 atoms): 325 to 674 s each on 16 vCPUs (AMD EPYC, Intel Xeon).", "optB88-vdW single point on a slab in our DFT code, with a search for lower electronic states, 2 runs (140 to 145 atoms): 139 to 346 s each on 16 vCPUs (AMD EPYC, Intel Xeon).", "RPBE single point on a slab in our DFT code, with a search for lower electronic states, 2 runs (140 to 145 atoms): 93 to 131 s each on 16 vCPUs (AMD EPYC).", "rev-vdW-DF2 force constants of an adsorbate by finite differences in our DFT code (145 atoms): 1,590 s on 16 vCPUs (Intel Xeon)."]}